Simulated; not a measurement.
{"formula": "AgAuZn3", "space_group": "Pnma", "property": "orbital make-up of the electronic states", "method": {"name": "r²SCAN, with Löwdin's projections of the states", "program": "our DFT code", "known_error": "In our tests on 61 crystals, our DFT code and VASP agreed within 0.05 eV on a centre and 1 point on a share nine times in ten, but another choice of orbitals often changes a share by 10 to 60% of itself, and typically moves a centre by 0.1 eV, or by 0.3 for an early metal's d and 0.7 for a metal's p."}, "notes": ["Our DFT code projects the states on free atoms' orbitals, made orthogonal by Löwdin's method, and our own script averages over energy, so counts and shares are approximate.", "A shell's centre is the mean energy of the middle 80% of its filled states, over all its element's atoms, and its marks are the means around their 10% and 90% points. Its count includes its share of the bonds, so a formally empty shell has one too.", "In our tests against measurement (in arXiv:1505.05245 and arXiv:2007.11150), r²SCAN put the d states of Zn and Cd 1.6 to 3.2 eV too high.", "Energies are from the Fermi level, and states are counted down to −12 eV, or −17 for Zn 3d. A shell may have gaps between its marks, so its centre is a mean and needn't be a level. Weight in a distant band can pull a mark far out, and the centre too.", "Densities of states are of both spins, and are converged to about 5%, except beside narrow peaks and in dips. Those at the Fermi level are averaged over about 0.1 eV, so beside a steep edge they take in its tail.", "These states are calculated without spin–orbit coupling, which would split Au 5d."], "caution": "Some of these results are doubtful; see the notes after them.", "values": {"filled_shells": {"Ag 4d": {"electrons_per_atom": 9.9, "centre_eV": -5.09, "lower_mark_eV": -6.4, "upper_mark_eV": -3.9}, "Au 5d": {"electrons_per_atom": 9.8, "centre_eV": -5.22, "lower_mark_eV": -7.3, "upper_mark_eV": -3.6}, "Zn 3d": {"electrons_per_atom": 10.0, "centre_eV": -7.76, "lower_mark_eV": -8.3, "upper_mark_eV": -7.0}}, "states_at_the_fermi_level_per_eV_per_atom": 0.24, "mean_states_per_eV_per_atom_in_ranges_from_the_fermi_level": {"−1.5 to 0 eV": 0.28, "−0.3 to 0 eV": 0.28, "0 to 0.3 eV": 0.23, "0 to 1.5 eV": 0.23}, "shares_at_the_fermi_level_percent": {"Au 5d": 5, "Ag 4d": 3, "Zn 3d": 1, "the rest": 91}, "states_at_the_fermi_level_per_eV_per_atom_of_its_element": {"Ag 4d": 0.036, "Au 5d": 0.059, "Zn 3d": 0.005}}, "structure": {"cell": {"a": 8.911, "b": 2.89, "c": 12.217}, "sites": [["Ag", "4c", 0.1393, 0.25, 0.0306], ["Au", "4c", 0.1134, 0.25, 0.6451], ["Zn", "4c", 0.1183, 0.25, 0.4317], ["Zn", "4c", 0.3729, 0.25, 0.7348], ["Zn", "4c", 0.3782, 0.25, 0.3353]], "relaxed_in": "r²SCAN", "starting_structure": "a calculated one from the Alexandria database"}, "ground_state": {"method": "r²SCAN", "program": "our DFT code", "energy_above_hull_meV_per_atom": 58, "magnetic_order": "none"}, "notes_on_the_results": {"notes": ["Within 1.5 eV of the Fermi level the density of states, per eV and atom and averaged over about 0.1 eV, is highest (0.29) at −0.70 eV. Within 1.5 eV of the Fermi level it is lowest (0.21) at +0.40 eV.", "The rest of the states lies in shells that aren't named, such as most elements' outer s, or in no orbital, as between the atoms. At the Fermi level it is so large that the named shells are a poor description. Most metals' empty p shells aren't projected on, so their neighbours' counts and shares take in part of that weight."]}, "run_times": {"this_property": ["Our DFT code, r²SCAN single point with density of states (20 atoms, 144 k-points, 1,104-point k-mesh for the density of states): 3.5 min on 16 vCPUs (Intel Xeon)."]}}